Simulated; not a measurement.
{"formula": "Gd5Si3C", "space_group": "P6_3/mcm", "property": "Bader charges", "method": {"name": "r²SCAN, with Bader's analysis of the density", "program": "our DFT code", "known_error": "In our tests on over 100 crystals, our DFT code's and VASP's mean charges of an element differed by 0.01 e in the median, and by about 0.3 e at most, in perchlorates, where our DFT code's match a calculation with all the electrons."}, "notes": ["Sites are numbered by element in the order of the structure's list, and are given only where an element's atoms differ by 0.05 e or more.", "A Bader charge is not an oxidation state: in a salt it's usually smaller, and in an alloy it also counts how the atoms share the space.", "Our own script averages the atoms' charges, and gives any maximum of the density on a bond between two like atoms of a non-metal or metalloid to those atoms.", "Electrons between the atoms, as in an electride, count as an atom's unless the density has a maximum there.", "The remaining notes are on the crystal's structure and ground state.", "r²SCAN can choose the wrong magnetic order in a metal."], "caution": "The crystal's structure or ground state is in some doubt; see the notes after the results.", "structure": {"cell": {"a": 8.574, "c": 6.478}, "sites": [["Gd", "4d", "1/3", "2/3", 0], ["Gd", "6g", 0.2222, 0, 0.25], ["Si", "6g", 0.5887, 0, 0.25], ["C", "2b", 0, 0, 0]], "relaxed_in": "r²SCAN", "starting_structure": "a calculated one from the Open Quantum Materials Database"}, "values": {"mean_charges_e": {"Gd": 1.48, "Si": -1.81, "C": -1.95}, "charges_of_unlike_sites_e": {"Gd1": 1.37, "Gd2": 1.55}, "mean_basin_volumes_Å3": {"Gd": 18.6, "Si": 32.0, "C": 16.9}}, "ground_state": {"method": "r²SCAN", "program": "our DFT code", "energy_above_hull_meV_per_atom": 80, "magnetic_order": "antiferromagnetic", "kind_of_order_is_decided_in_this_method": false}, "notes_on_the_results": {"notes": ["The remaining notes are on the crystal's structure and ground state.", "The magnetic order is undecided, since the lowest states are too close to rank with confidence.", "In its magnetic order, a distortion strains the crystal by up to 0.3% and shifts atoms by up to 0.04 Å, which is averaged out in the structure that is given."]}, "run_times": {"this_property": ["Our DFT code, r²SCAN single point with Bader charges (36 atoms, 144 k-points, spin-polarised): 3.7 min on 16 vCPUs (AMD EPYC)."]}}